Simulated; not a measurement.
{"material": "amorphous Ta₅₄Nb₂₇Ge₁₉ oxide", "family": "optical oxide films and glasses", "design": {"base": "Ta", "second": "Nb", "second_percent": 27, "third": "Ge", "third_percent": 19, "fourth": null, "fourth_percent": 0}, "nominal_atomic_percent": {"Ge": 5.58, "Nb": 7.93, "O": 70.63, "Ta": 15.86}, "method": "The learned potential PET-MAD-S 1.6 cooled 6 melts of about 101 atoms (starting temperature 3700 to 4400 K) at 80 to 97 K/ps, with its pressure corrected to DFT's, to 45% of their starting temperature, and then to 300 K in a few ps. r²SCAN+rVV10 then relaxed each glass's atoms and volume at 0 K. Springs kept the hot anions from pairing. So fast a quench leaves more disorder than a real glass has, and the composition may really crystallise or unmix. VASP then calculated the cells in r²SCAN+rVV10 at one k-point, without spin. A cell counts as relaxed if no force is over 0.15 eV/Å. A learned potential proposes how the ions follow a strain or a field, and directions in which it slides are pinned. That can leave one cell's modulus a fifth too high. The moduli are Voigt's averages, an upper bound. Neighbours are counted within 1.32 times the cation's usual distance to its three nearest anions, and their means are over the cations. The mean bond length averages each kind of bond's median. The formation energy is from the elements' crystals and molecules, whose runs had their own cutoff and k-meshes, with no correction. The electrons' responses are plain r²SCAN's. The spectrum is of independent electrons on a finer mesh, with the empty bands raised by HSE06's shift. Tauc's line is fitted where α is 30,000 to 200,000 per cm, and no gap is given where it ends well below the cells' lowest transitions. The index is at 633 nm, from ε∞ in a finite field, with that spectrum's dispersion.", "check_against_measurements": {"summary": "Against measurements on dense films and bulk glasses of oxides and oxynitrides, this method's mean error, and its root-mean-square error in a change, were: density 1% low and 5% (45 cases); Young's modulus 18% low and 21% (29 cases); index 1% high and 3% (34 cases); dielectric constant κ 3% low and 37% (76 cases); Tauc gap 13% low and 23% (31 cases, and 1 with no value). Over amorphous materials of all sorts, they were 1% high and 2% for 50 bond lengths, and 1% high and 13% for 53 coordination numbers. No formation energy or thermal conductivity was compared.", "properties": {"density": {"bar": "met", "least_change_taken_as_resolved": "12%"}, "Young's modulus": {"bar": "missed, with an error in a change of 21% (23% among films), against a bar of 11% and 64% for predicting no change", "least_change_taken_as_resolved": "26%"}, "refractive index": {"bar": "missed, with an error in a change of 4.1% among films, against a bar of 3.5% and 19% for predicting no change", "least_change_taken_as_resolved": "7%"}, "dielectric constant κ": {"bar": "missed, with an error in a change of 37% (45% among films), against a bar of 15% and 90% for predicting no change", "least_change_taken_as_resolved": "57%"}, "Tauc gap": {"bar": "missed, with an error in a change of 23%, against a bar of 9% and 39% for predicting no change", "least_change_taken_as_resolved": "26%"}, "mean bond length": {"bar": "missed, with an error in a change of 2.7% among films, against a bar of 2% and 22% for predicting no change", "least_change_taken_as_resolved": "4%"}, "mean coordination number": {"bar": "missed, with an error in a change of 13% (15% among films), against a bar of 10% and 69% for predicting no change", "least_change_taken_as_resolved": "17%"}}}, "density_g_per_cm3": {"mean": 6.101, "standard_error": 0.127, "cells": 6}, "youngs_modulus_gpa": {"mean": 78.151, "standard_error": 7.023, "cells": 6}, "refractive_index": {"mean": 2.072, "standard_error": 0.02, "cells": 4}, "static_dielectric_constant": {"mean": 17.514, "standard_error": 0.655, "cells": 4}, "tauc_gap_ev": {"mean": 4.449, "standard_error": 0.046, "cells": 4}, "mean_coordination": {"mean": 5.315, "standard_error": 0.064, "cells": 6}, "mean_bond_length_angstrom": {"mean": 1.924, "standard_error": 0.006, "cells": 6}, "formation_energy_ev_per_atom": {"mean": -2.749, "standard_error": 0.008, "cells": 6}, "reuss_lower_bound_on_youngs_modulus_gpa": 65.622, "neighbours": {"Ge": {"O": {"number": 4.118, "median_distance_angstrom": 1.754}}, "Nb": {"O": {"number": 5.542, "median_distance_angstrom": 1.952}}, "O": {"Ge": {"number": 0.327, "median_distance_angstrom": 1.754}, "Nb": {"number": 0.621, "median_distance_angstrom": 1.952}, "Ta": {"number": 1.262, "median_distance_angstrom": 1.955}}, "Ta": {"O": {"number": 5.625, "median_distance_angstrom": 1.955}}}, "spectrum": {"note": "Near and below the gap it includes the defect states that so fast a quench leaves.", "photon_energy_ev": [3.4, 3.9, 4.4, 4.9, 5.4, 5.9, 6.4, 6.9, 7.4], "epsilon_2": [0.0, 0.0, 0.027, 0.523, 2.091, 3.893, 5.003, 5.191, 4.95]}, "notes_on_the_results": {"remarks": ["HSE06's highest filled and lowest empty levels at Γ, which may be a defect's, lie 4.42, 4.50, 4.18, 4.37 eV apart in the cells. It puts the six levels on each side of the gap 1.09 eV further apart, on average, than r²SCAN does.", "Tauc's line is fitted to the cells' mean r²SCAN spectrum of independent electrons, raised by that much, where α is 30,000 to 200,000 cm⁻¹. α first reaches 10,000 cm⁻¹ at 4.60 eV and 100,000 cm⁻¹ at 5.10 eV.", "The cells' own indices are 2.081, 2.066, 2.023, 2.117, and those cells' mean density is 6.114 g/cm³."]}, "run_times": ["melt and quench on the learned potential PET-MAD-S 1.6 (with VASP's single points, to correct its pressure), 6 runs (99 to 102 atoms): 5,287 to 7,242 s each on 4 vCPUs (AMD EPYC, Intel Xeon).", "r²SCAN+rVV10 relaxation in VASP, 6 runs (99 to 102 atoms): 1,260 to 2,923 s each on 16 vCPUs (AMD EPYC, Intel Xeon).", "r²SCAN response to a field in VASP, 4 runs (99 to 102 atoms): 1,700 to 4,323 s each on 16 vCPUs (AMD EPYC, Intel Xeon).", "r²SCAN+rVV10 force constants in VASP, 4 runs (99 to 102 atoms): 897 to 1,540 s each on 16 vCPUs (AMD EPYC, Intel Xeon).", "r²SCAN+rVV10 elastic constants in VASP, 6 runs (99 to 102 atoms): 1,774 to 3,411 s each on 16 vCPUs (AMD EPYC, Intel Xeon).", "HSE06 levels in VASP, 4 runs (99 to 102 atoms): 260 to 507 s each on 16 vCPUs (AMD EPYC, Intel Xeon).", "r²SCAN optical spectrum in VASP, 4 runs (99 to 102 atoms): 725 to 919 s each on 16 vCPUs (AMD EPYC, Intel Xeon)."]}